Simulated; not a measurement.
{"formula": "ErCr4Al8", "space_group": "I4/mmm", "property": "Bader charges", "method": {"name": "r²SCAN, with Bader's analysis of the density", "program": "our DFT code", "known_error": "In our tests on ten compounds of lanthanides with 4f in the core, our DFT code's charge on the lanthanide was 0.03 to 0.08 e higher than VASP's, and no other element's differed by more."}, "notes": ["Sites are numbered by element in the order of the structure's list, and are given only where an element's atoms differ by 0.05 e or more.", "A Bader charge is not an oxidation state: in a salt it's usually smaller, and in an alloy it also counts how the atoms share the space.", "Our own script averages the atoms' charges, and gives any maximum of the density on a bond between two like atoms of a non-metal or metalloid to those atoms.", "Electrons between the atoms, as in an electride, count as an atom's unless the density has a maximum there.", "The remaining notes are on the crystal's structure and ground state.", "Er is calculated as trivalent, with its 4f electrons held in the core, so their moment and levels are left out. Its PAW file is pslibrary's, regenerated with an added f projector that was set by agreement with VASP.", "r²SCAN can give a metal moments that are too large, or that the real one lacks, and can choose the wrong order."], "structure": {"cell": {"a": 8.986, "c": 5.182}, "sites": [["Er", "2a", 0, 0, 0], ["Cr", "8f", 0.25, 0.25, 0.25], ["Al", "8i", 0.3481, 0, 0], ["Al", "8j", 0.2752, 0.5, 0]], "relaxed_in": "r²SCAN", "starting_structure": "a calculated one from the Materials Project"}, "values": {"mean_charges_e": {"Er": 1.51, "Cr": -0.55, "Al": 0.09}, "charges_of_unlike_sites_e": {"Al1": 0.16, "Al2": 0.01}, "mean_basin_volumes_Å3": {"Er": 16.7, "Cr": 16.8, "Al": 15.7}}, "ground_state": {"method": "r²SCAN", "program": "our DFT code", "energy_above_hull_meV_per_atom": 0, "magnetic_order_without_4f_moments": "antiferromagnetic"}, "run_times": {"this_property": ["Our DFT code, r²SCAN single point with Bader charges (26 atoms, 250 k-points, spin-polarised): 49 s on 16 vCPUs (AMD EPYC)."]}}